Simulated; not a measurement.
{"formula": "MnVO3", "space_group": "Pnma", "property": "refractive index and optical absorption", "method": {"name": "r²SCAN+U by independent particles, moved to HSE06's gap, without excitons, local fields, phonons or spin–orbit coupling", "program": "dft", "known_error": "We have no test on magnets, and in our tests on 54 other crystals with direct gaps over 1.2 eV, it missed the refractive index measured below the gap by 3% on average."}, "notes": ["HSE06 can hold up moments and open a false gap in a compound that is really a metal, as many with one d electron or a mixed valence are.", "The onsets share the error of HSE06's gap. In our tests on 44 magnetic insulators of 3d metals, HSE06 missed the measured gap, mostly an edge of absorption, by 0.7 eV on average, and was usually too wide.", "Coordinates of k are in the reciprocal axes of the conventional cell.", "The remaining notes are on the crystal's structure and ground state.", "A real form can lie above another if it is made at high pressure or temperature. DFT can also misrank two forms, as r²SCAN puts rutile above anatase, and hcp Co above bcc.", "In our tests on oxides, the gap in r²SCAN with a U missed measured ones by 0.5 eV on average, and was about as often too wide as too narrow.", "r²SCAN+U can choose the wrong magnetic order, or give one to a crystal that really has none."], "caution": "Some of these results are doubtful; see the notes after them.", "values": {"refractive_index_at_long_wavelengths": 2.65, "electronic_permittivity": 7.02, "refractive_index_at_589_nm": 2.95, "refractive_index_at_589_nm_by_polarisation": {"along a": 3.16, "along b": 2.76, "along c": 2.92}, "birefringence_at_long_wavelengths": 0.393, "birefringence_at_589_nm": 0.406, "abbe_number": null, "onset_of_direct_absorption_at_1_per_μm_eV": 1.6, "onset_above_band_gap_eV": 0.07, "onset_of_direct_absorption_at_10_per_μm_eV": 2.5, "direct_absorption_at_589_nm_per_μm": 2.4, "efficiency_of_an_ideal_solar_cell_0.5_μm_thick_by_direct_absorption_percent": 27.7}, "structure": {"cell": {"a": 5.212, "b": 7.501, "c": 5.118}, "sites": [["Mn", "4c", 0.0483, 0.25, 0.4932], ["V", "4a", 0, 0, 0], ["O", "4c", 0.4509, 0.25, 0.61], ["O", "8d", 0.2023, 0.5574, 0.6798]], "relaxed_in": "r²SCAN+U (U = 1.7 eV on Mn and 1 eV on V)", "starting_structure": "a calculated one from the Materials Project"}, "ground_state": {"method": "r²SCAN+U", "program": "dft", "energy_above_hull_meV_per_atom": 57, "magnetic_order": "antiferromagnetic"}, "notes_on_the_results": {"notes": ["Every transition is moved up by 1.17 eV, which makes the least direct gap 1.60 eV, as in HSE06. The band gap in HSE06 is 1.53 eV, and without phonons nothing is absorbed between the two.", "The transition across r²SCAN+U's least direct gap, at the zone-boundary point k = (0, 0.5, 0), is weak: its Kane energy 2|p|²/m is 0.08 eV, as a mean over polarisations (0.22 along a, 0.00 along b and 0.00 along c). No transition at that point up to 3.0 eV higher has a mean Kane energy of 1 eV.", "Some polarisation reaches 1 per μm at 1.60 eV, and at 2.29 eV all of them do, a spread of 0.69 eV. By axis, it is first reached at 1.60 eV along a, 2.29 eV along b and 1.77 eV along c.", "Up to 9 eV, the mean ε₂, smoothed, has 5 peaks, of which the lowest in energy and the most prominent are 1.3 at 1.8 eV, 6.6 at 2.7 eV, 6.9 at 3.4 eV and 5.3 at 5.7 eV.", "Light of 589 nm lies above the direct gap, so the index there is the real part of a complex one, which we haven't tested and which can change fast with the wavelength. The mean index rises by 0.9392 from 656 to 486 nm, for an Abbe number of 2.1, which doesn't count, since the crystal absorbs at or near those wavelengths.", "Sunlight (AM1.5G) offers 28.1 mA/cm² above the band gap of 1.53 eV, of which a film 500 nm thick on a mirror, with no reflection at its front, absorbs 24.6 by direct transitions. With only the radiative loss of a perfect absorber with that gap, a film's efficiency would be 27.7%. That is as uncertain as the absorption near the edge.", "The shift exceeds the gap that it corrects, so the strength of the absorption near the edge is uncertain. Where that absorption is strong, the index is uncertain too, even at long wavelengths. In a magnet one shift for all transitions is crude, and those within an ion's own shell, which colour many such crystals, are missing. Its magnetic order, with its orbitals, has less symmetry than the given structure, and so adds to any difference between polarisations. Domains, or warmth, would average that part out.", "The remaining notes are on the crystal's structure and ground state.", "Another structure of this formula, one from OQMD in space group P-1, lies 46 meV per atom below the crystal.", "In its magnetic order, a distortion shifts atoms by up to 0.07 Å, which is averaged out in the structure that is given."]}, "run_times": {"this_property": ["HSE06 single point with band energies (20 atoms, 32 k-points, bands at 2 k-points, spin-polarised): 80 s on 16 vCPUs (AMD EPYC).", "r²SCAN+U single point with independent-particle optics, 2 runs (20 atoms, 200 k-points, spin-polarised): 89 s (1 k-point for the optics, 63 empty bands) and 22 min (89 empty bands) on 16 vCPUs (AMD EPYC).", "Together these used 6.6 vCPU-hours."]}}